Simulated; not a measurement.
{"formula": "RhPdCu6", "space_group": "P4/mmm", "property": "electric field gradients and quadrupole couplings", "method": {"name": "r²SCAN", "program": "our DFT code", "known_error": "In our tests on 74 crystals, 83 quadrupole couplings of various elements lay typically 10% from the measured ones, and within 25% four times in five, though small ones can be far off."}, "notes": ["The gradients are for atoms at rest. Vzz is the tensor's principal value of largest size. A coupling is the size of eQVzz/h, for the isotope's tabulated quadrupole moment Q (Stone, IAEA, INDC(NDS)-0833, 2021). A site's number counts its element's sites in the structure's order.", "The gradient at Pd is what is left of large parts that cancel. In our repeats of gradients over 0.3 × 10²¹ V/m² that passed our other checks, our DFT code's and VASP's sizes differed by over a quarter at 3 of 36 sites of Pd and 12 of 55 of Pt."], "caution": "Some of these results are doubtful; see the notes after them.", "structure": {"cell": {"a": 3.653, "c": 7.353}, "sites": [["Rh", "1a", 0, 0, 0], ["Pd", "1b", 0, 0, 0.5], ["Cu", "1c", 0.5, 0.5, 0], ["Cu", "1d", 0.5, 0.5, 0.5], ["Cu", "4i", 0, 0.5, 0.2481]], "relaxed_in": "r²SCAN", "starting_structure": "a calculated one from the Alexandria database"}, "values": {"sites": {"Rh": {"Vzz_1e21_V_per_m2": -1.91, "asymmetry": 0.0}, "Pd": {"Vzz_1e21_V_per_m2": 0.37, "asymmetry": 0.0, "isotope": "105Pd", "quadrupole_coupling_size_MHz": 5.86, "highest_NQR_line_MHz": 1.76}, "Cu1": {"Vzz_1e21_V_per_m2": 1.71, "asymmetry": 0.0, "Vzz_axis": "along c", "isotope": "63Cu", "quadrupole_coupling_size_MHz": 9.11, "highest_NQR_line_MHz": 4.56}, "Cu2": {"Vzz_1e21_V_per_m2": 2.61, "asymmetry": 0.0, "Vzz_axis": "along c", "isotope": "63Cu", "quadrupole_coupling_size_MHz": 13.9, "highest_NQR_line_MHz": 6.94}, "Cu3": {"Vzz_1e21_V_per_m2": 2.54, "asymmetry": 0.04, "Vzz_axis": "at right angles to c", "isotope": "63Cu", "quadrupole_coupling_size_MHz": 13.5, "highest_NQR_line_MHz": 6.76}}}, "ground_state": {"method": "r²SCAN", "program": "our DFT code", "energy_above_hull_meV_per_atom": 26, "magnetic_order": "none"}, "notes_on_the_results": {"notes": ["By Löwdin's projections, Cu1's d orbitals hold 9.74 electrons, and dxy + dx²−y² − (dxz + dyz)/2 − dz² is −0.05, with z along the axis of Vzz; Cu2's d orbitals hold 9.79 electrons, and dxy + dx²−y² − (dxz + dyz)/2 − dz² is 0.00, with z along the axis of Vzz; Cu3's d orbitals hold 9.77 electrons, and dxy + dx²−y² − (dxz + dyz)/2 − dz² is −0.02, with z along the axis of Vzz. These counts move charge from anions to cations, so they compare only between sites with like neighbours, and to about 0.03 electron. A positive imbalance makes Vzz more positive, but uneven p orbitals, which aren't counted, often outweigh it.", "At Rh and Pd, a coarser mesh of k-points may change the gradient by up to a quarter, or by 0.04 × 10²¹ V/m² where it is small."]}, "run_times": {"this_property": ["Our DFT code, r²SCAN single point with electric field gradients (8 atoms, 3,872 k-points): 19 s on 16 vCPUs (AMD EPYC).", "Our DFT code, r²SCAN single point with electric field gradients (8 atoms, 1,960 k-points): 38 s on 4 vCPUs (AMD EPYC).", "Our DFT code, r²SCAN single point (8 atoms, 968 k-points): 24 s on 4 vCPUs (AMD EPYC).", "Together these used 9.2 vCPU-minutes."]}}